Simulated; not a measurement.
{"material": "amorphous SiO₂/largely crystalline HfO₂ with an oxide layer of 75% Nb and 25% Sn", "family": "dipole layers between amorphous silica and largely crystalline hafnia", "design": {"dopant": "Nb", "codopant": "Sn", "share": 25}, "added_cations_1e14_per_cm2": {"Nb": 5.44, "Sn": 1.81}, "method": "Learned potentials made this structure. NEP89 quenched the two films, and PET-MAD relaxed them, and then, with every mass set to 25 u, melted the middle of the stack at 5000 K, held it at 3200 K for 4.5 ps, cooled it to 1400 K in 9 ps and then to 100 K, and relaxed it. r²SCAN at 500 eV (PAW, Γ point, dipole correction) then relaxed it for up to 12 steps, towards 0.12 eV/Å. Atoms tagged 0 stayed where the potentials put them, and those tagged 2 moved as one body. The undoped stacks' and crystalline oxides' values were calculated beforehand in the DFT code, with the same PAW files. A threshold shift is the vacuum step of a blank, which is the same stack with a layer of HfO₂, less this stack's.", "check_against_measurements": "This method missed its check: for six elements, differences between mean shifts were 0.32 V off, where 0.25 was allowed and predicting no change gives 0.44. That supports a large change's direction, and not its size. The other quantities are unchecked. No measured shift was compared for Nb. No measured shift was compared for Sn.", "limits": "There is no silicon channel, gate metal or fixed charge, and the layer was put at the interface by hand. The potentials have no explicit long-range electrostatics. PET-MAD's energies favour large dipoles more than r²SCAN's do, so it probably exaggerates differences between layers. The slab's free faces can set its gap. The melt's height is fixed by an assumed volume for each oxide, which the added thickness mostly repeats.", "note": "This is one small glass. Its step scatters from glass to glass by 0.6 to 1.2 V, depending on the layer, so only the mean of many is a prediction. A state's shares are as the DFT code divides it among the atoms, and another division would give other shares.", "zero_of_the_shifts": "The blank only adds HfO₂ to HfO₂, which should shift nothing, yet its vacuum step lies 0.26 ± 0.05 V from that of the stack with no layer, for an unknown cause. So the zero of these shifts is unsure by about that much, and those from the blank were mostly more negative than the measured ones. This layer's mean shift is negative from the blank and positive from the stack with no layer, so the calculation doesn't show which way it moves a threshold.", "threshold_shift_of_all_cells_V": {"mean": -0.261, "standard_error": 0.077, "cells": 123, "mean_from_the_stack_with_no_layer": 0.012}, "r2SCAN": {"vacuum_step_hafnia_less_silica_eV": -1.423, "slab_gap_eV": 3.174, "highest_filled_state_shares": {"Si": 0.0, "O": 0.95, "Hf": 0.05, "Nb": 0.0, "Sn": 0.0}, "lowest_empty_state_shares": {"Si": 0.0, "O": 0.34, "Hf": 0.04, "Nb": 0.58, "Sn": 0.04}, "threshold_shift_V": -0.05, "largest_force_left_eV_per_angstrom": 0.088, "dopants": {"Nb": {"effective_coordination_number": 4.74, "oxygen_bond_angstrom": 1.927, "share_of_its_oxygens_on_Si": 0.04, "share_of_its_oxygens_on_Hf": 0.75}, "Sn": {"effective_coordination_number": 4.88, "oxygen_bond_angstrom": 2.005, "share_of_its_oxygens_on_Si": 0.0, "share_of_its_oxygens_on_Hf": 0.6}}, "Si_O_Si_bridges": 47, "oxygens_on_one_Si": 2, "O_O_bonds": 0}, "structure_from_the_learned_potentials": {"cell_angstrom": [10.5, 10.5, 30.0], "elements": "Si Si O O O O O Si O O Si O O O Si O O O Si O O Si Si O O O O Si O O O O Si O Si O Si O Si O O O O O Si O Si Si Si O O Si Si O O O O O O Si O O O O O Si O Si Si O Si O O O O Hf O Hf Hf Hf O O O O O O Hf Hf Hf O O O Hf Hf Hf O O O O O Hf O O O O Hf Hf O O Hf O Hf O O O Hf Hf O O O Hf Hf O O Hf O Hf Hf O Hf O Hf O O O O O O O O O O O O Nb Nb O Nb O O O O O O O O O O O Sn O O O O Nb Nb Nb Sn O O O", "tags": "000111010100000011001001000110110001111011011111100000000101101100010110222122122112112112122112112122221111222212121212121111222122111111112222111111111111111111111111111", "positions_angstrom": [[7.484, 8.54, 6.334], [7.099, 0.85, 6.322], [1.597, 6.34, 5.991], [3.578, 6.235, 17.455], [4.739, 3.171, 12.976], [8.15, 9.594, 11.675], [4.735, 9.194, 9.0], [1.385, 8.829, 12.575], [6.748, 2.186, 5.456], [10.228, 0.865, 11.331], [2.865, 2.581, 6.459], [6.34, 3.605, 7.566], [8.898, 7.745, 6.38], [1.711, 3.65, 6.022], [1.023, 4.974, 6.633], [5.766, 0.5, 7.222], [2.124, 7.386, 12.637], [6.6, 7.64, 10.962], [5.43, 6.338, 6.097], [4.28, 2.982, 5.818], [9.613, 3.254, 11.488], [6.027, 9.98, 8.472], [9.657, 0.68, 8.152], [9.539, 4.88, 15.389], [5.428, 6.012, 7.712], [2.886, 7.628, 7.948], [1.308, 4.886, 8.235], [4.232, 4.272, 11.902], [1.656, 6.267, 10.386], [9.919, 5.189, 6.441], [6.685, 10.391, 9.875], [0.193, 5.506, 12.442], [6.574, 5.019, 8.349], [10.076, 2.051, 8.947], [5.82, 3.424, 6.025], [1.562, 2.662, 10.392], [6.62, 9.298, 11.121], [2.789, 4.864, 12.362], [1.695, 5.981, 11.994], [6.456, 7.503, 5.668], [3.582, 1.003, 10.431], [9.796, 5.182, 9.992], [7.07, 8.876, 7.882], [8.54, 7.683, 19.391], [6.641, 6.013, 11.221], [6.556, 5.023, 9.928], [9.49, 4.876, 11.542], [3.612, 10.12, 11.331], [9.585, 9.934, 10.926], [3.097, 2.569, 8.058], [2.08, 8.963, 5.862], [1.762, 10.338, 6.692], [2.645, 7.499, 6.344], [8.332, 1.097, 7.342], [2.472, 10.2, 8.136], [7.482, 9.965, 5.522], [10.321, 6.966, 8.392], [2.84, 8.941, 10.437], [4.007, 6.961, 5.654], [0.573, 5.855, 9.289], [2.522, 10.035, 12.56], [2.395, 1.121, 5.938], [9.462, 10.008, 9.287], [4.013, 3.591, 10.411], [0.201, 0.15, 7.022], [9.241, 6.435, 7.27], [7.943, 5.784, 7.962], [10.49, 2.249, 10.533], [3.154, 8.936, 8.87], [0.214, 8.872, 11.421], [3.056, 2.436, 9.75], [5.884, 4.93, 5.37], [5.607, 4.222, 22.614], [5.61, 7.723, 22.607], [8.135, 0.729, 22.808], [10.307, 7.796, 20.594], [8.132, 7.727, 22.805], [4.351, 0.722, 24.191], [5.775, 0.875, 20.412], [9.6, 4.225, 24.203], [2.881, 7.72, 22.798], [6.066, 6.789, 15.892], [3.868, 7.995, 19.402], [0.36, 0.736, 22.61], [0.558, 8.808, 13.962], [2.771, 2.294, 17.336], [4.352, 4.221, 24.197], [5.669, 3.056, 14.702], [2.382, 9.411, 19.251], [5.641, 2.475, 24.571], [9.851, 2.202, 17.406], [0.356, 4.223, 22.62], [9.601, 7.726, 24.192], [5.657, 7.624, 20.43], [0.218, 4.14, 20.368], [3.201, 2.468, 24.626], [1.31, 9.456, 20.972], [9.372, 4.348, 18.535], [0.392, 9.477, 24.554], [1.671, 4.684, 16.024], [1.769, 9.473, 23.087], [0.359, 7.722, 22.61], [2.885, 0.726, 22.801], [3.202, 9.471, 24.612], [1.275, 7.623, 19.16], [10.337, 0.62, 20.578], [5.473, 4.185, 20.515], [6.947, 4.469, 14.356], [8.451, 5.981, 24.625], [9.604, 0.727, 24.195], [5.612, 0.733, 22.612], [1.765, 2.473, 23.1], [4.615, 9.127, 16.658], [5.64, 9.474, 24.559], [9.196, 9.526, 20.865], [7.017, 5.975, 23.096], [3.067, 2.145, 19.533], [8.132, 4.226, 22.817], [1.508, 5.849, 21.026], [3.202, 5.976, 24.623], [2.795, 6.123, 19.522], [7.019, 9.477, 23.095], [0.236, 7.357, 16.485], [9.586, 2.438, 20.294], [4.23, 0.59, 16.9], [3.74, 0.152, 20.05], [4.35, 7.72, 24.186], [1.764, 5.97, 23.099], [8.454, 9.476, 24.623], [10.48, 5.391, 16.957], [0.391, 5.978, 24.571], [7.017, 2.477, 23.102], [4.483, 4.083, 15.873], [10.079, 10.019, 18.647], [5.067, 1.458, 18.468], [7.612, 0.842, 18.965], [7.229, 2.682, 16.637], [6.828, 2.485, 21.026], [9.495, 5.824, 20.517], [1.689, 2.763, 20.922], [8.453, 2.475, 24.63], [5.64, 5.974, 24.563], [0.393, 2.472, 24.574], [2.881, 4.222, 22.814], [9.898, 8.611, 15.415], [8.158, 2.583, 18.136], [6.895, 5.953, 20.945], [8.014, 5.73, 19.125], [8.517, 7.648, 14.572], [4.422, 2.49, 20.915], [1.399, 0.948, 19.216], [5.284, 5.538, 11.972], [8.057, 5.56, 11.941], [2.342, 10.14, 17.274], [6.98, 4.029, 19.041], [1.39, 4.725, 18.624], [5.155, 9.725, 11.798], [6.075, 6.4, 18.716], [4.346, 5.947, 20.808], [7.834, 5.908, 15.27], [6.469, 9.486, 20.953], [8.358, 6.18, 17.294], [8.369, 9.127, 16.881], [3.826, 4.132, 19.035], [5.151, 7.46, 17.284], [8.092, 9.413, 18.618], [3.098, 4.244, 17.042], [0.6, 0.689, 17.3], [5.02, 1.261, 15.306], [10.28, 10.466, 15.7], [6.251, 8.768, 18.554]]}, "structure_after_r2SCAN": {"cell_angstrom": [10.5, 10.5, 30.0], "elements": "Si Si O O O O O Si O O Si O O O Si O O O Si O O Si Si O O O O Si O O O O Si O Si O Si O Si O O O O O Si O Si Si Si O O Si Si O O O O O O Si O O O O O Si O Si Si O Si O O O O Hf O Hf Hf Hf O O O O O O Hf Hf Hf O O O Hf Hf Hf O O O O O Hf O O O O Hf Hf O O Hf O Hf O O O Hf Hf O O O Hf Hf O O Hf O Hf Hf O Hf O Hf O O O O O O O O O O O O Nb Nb O Nb O O O O O O O O O O O Sn O O O O Nb Nb Nb Sn O O O", "tags": "000111010100000011001001000110110001111011011111100000000101101100010110222122122112112112122112112122221111222212121212121111222122111111112222111111111111111111111111111", "positions_angstrom": [[7.484, 8.54, 6.334], [7.099, 0.85, 6.322], [1.597, 6.34, 5.991], [3.093, 6.988, 17.505], [4.744, 3.469, 13.068], [8.104, 9.674, 11.691], [4.735, 9.194, 9.0], [1.269, 8.968, 12.656], [6.748, 2.186, 5.456], [10.194, 0.902, 11.344], [2.865, 2.581, 6.459], [6.34, 3.605, 7.566], [8.898, 7.745, 6.38], [1.711, 3.65, 6.022], [1.023, 4.974, 6.633], [5.766, 0.5, 7.222], [1.893, 7.479, 12.793], [6.625, 7.69, 10.921], [5.43, 6.338, 6.097], [4.28, 2.982, 5.818], [9.567, 3.276, 11.472], [6.027, 9.98, 8.472], [9.657, 0.68, 8.152], [9.012, 5.672, 15.455], [5.428, 6.012, 7.712], [2.886, 7.628, 7.948], [1.308, 4.886, 8.235], [4.156, 4.412, 11.902], [1.6, 6.339, 10.43], [9.919, 5.189, 6.441], [6.666, 10.429, 9.867], [0.102, 5.536, 12.453], [6.574, 5.019, 8.349], [10.076, 2.051, 8.947], [5.82, 3.424, 6.025], [1.533, 2.69, 10.398], [6.591, 9.339, 11.113], [2.717, 4.995, 12.396], [1.586, 6.082, 12.048], [6.456, 7.503, 5.668], [3.55, 1.025, 10.427], [9.79, 5.194, 9.992], [7.07, 8.876, 7.882], [8.05, 8.533, 19.414], [6.596, 6.061, 11.179], [6.553, 5.019, 9.924], [9.425, 4.897, 11.532], [3.57, 10.138, 11.323], [9.538, 9.98, 10.934], [3.097, 2.569, 8.058], [2.08, 8.963, 5.862], [1.762, 10.338, 6.692], [2.645, 7.499, 6.344], [8.332, 1.097, 7.342], [2.472, 10.2, 8.136], [7.482, 9.965, 5.522], [10.321, 6.966, 8.392], [2.823, 8.948, 10.435], [4.007, 6.961, 5.654], [0.574, 5.864, 9.296], [2.484, 10.084, 12.555], [2.395, 1.121, 5.938], [9.442, 10.022, 9.297], [3.944, 3.63, 10.462], [0.201, 0.15, 7.022], [9.241, 6.435, 7.27], [7.943, 5.784, 7.962], [10.465, 2.276, 10.531], [3.154, 8.936, 8.87], [0.149, 8.917, 11.457], [3.029, 2.464, 9.758], [5.884, 4.93, 5.37], [5.07, 5.04, 22.682], [5.072, 8.54, 22.675], [7.598, 1.546, 22.876], [9.777, 8.639, 20.664], [7.595, 8.545, 22.873], [3.813, 1.54, 24.259], [5.24, 1.677, 20.481], [9.063, 5.042, 24.271], [2.343, 8.537, 22.866], [5.612, 7.736, 15.95], [3.36, 8.791, 19.444], [-0.177, 1.553, 22.678], [0.413, 9.259, 14.008], [2.278, 3.067, 17.417], [3.815, 5.038, 24.264], [5.395, 3.772, 14.917], [1.857, 10.202, 19.306], [5.103, 3.292, 24.639], [9.334, 2.966, 17.424], [-0.181, 5.04, 22.688], [9.064, 8.543, 24.26], [5.135, 8.439, 20.496], [-0.303, 4.962, 20.435], [2.664, 3.286, 24.694], [0.796, 10.277, 21.032], [8.876, 5.158, 18.599], [-0.145, 10.295, 24.622], [1.171, 5.423, 16.092], [1.232, 10.291, 23.155], [-0.179, 8.539, 22.677], [2.347, 1.543, 22.868], [2.665, 10.288, 24.68], [0.762, 8.419, 19.238], [9.803, 1.425, 20.655], [4.951, 4.972, 20.579], [6.36, 5.415, 14.47], [7.914, 6.798, 24.692], [9.067, 1.544, 24.262], [5.074, 1.55, 22.68], [1.228, 3.29, 23.168], [4.015, 9.918, 16.758], [5.103, 10.291, 24.626], [8.702, 10.336, 21.019], [6.48, 6.793, 23.164], [2.524, 2.961, 19.619], [7.595, 5.043, 22.885], [0.999, 6.64, 21.091], [2.665, 6.793, 24.69], [2.276, 6.917, 19.582], [6.482, 10.295, 23.163], [-0.235, 8.11, 16.564], [9.046, 3.249, 20.295], [3.716, 1.412, 17.028], [3.215, 0.964, 20.081], [3.812, 8.538, 24.254], [1.227, 6.787, 23.167], [7.916, 10.294, 24.691], [9.987, 6.142, 17.011], [-0.146, 6.795, 24.638], [6.479, 3.294, 23.17], [3.978, 4.765, 15.887], [9.558, 10.797, 18.718], [4.59, 2.294, 18.564], [7.135, 1.637, 18.96], [6.765, 3.532, 16.7], [6.3, 3.289, 21.072], [8.967, 6.65, 20.581], [1.14, 3.564, 20.998], [7.916, 3.293, 24.698], [5.103, 6.792, 24.631], [-0.145, 3.29, 24.641], [2.344, 5.039, 22.882], [9.608, 9.326, 15.358], [7.678, 3.394, 18.242], [6.377, 6.781, 21.004], [7.508, 6.568, 19.19], [8.164, 8.432, 14.561], [3.882, 3.294, 21.004], [0.862, 1.749, 19.279], [5.157, 5.711, 11.821], [7.982, 5.56, 11.924], [1.799, 10.914, 17.354], [6.488, 4.856, 19.112], [0.884, 5.508, 18.708], [5.118, 9.734, 11.78], [5.601, 7.267, 18.772], [3.836, 6.744, 20.847], [7.351, 6.791, 15.356], [5.915, 10.294, 21.022], [7.859, 6.994, 17.362], [7.926, 9.929, 16.819], [3.328, 4.909, 19.084], [4.619, 8.287, 17.342], [7.579, 10.207, 18.52], [2.634, 5.022, 17.079], [0.075, 1.45, 17.358], [4.638, 2.002, 15.507], [9.942, 11.168, 15.673], [5.734, 9.627, 18.565]]}, "run_times": ["melt and quench of 2 cells with the learned potential PET-MAD, 64 runs (171 atoms): 3,361 to 6,929 s each on 4 vCPUs (AMD EPYC, Intel Xeon).", "r²SCAN relaxation, 128 runs (171 atoms): 155 to 892 s each on 16 vCPUs (AMD EPYC, Intel Xeon).", "HSE06 single point, 4 runs (171 atoms): 633 to 824 s each on 16 vCPUs (AMD EPYC, Intel Xeon)."]}